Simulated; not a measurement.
{"formula": "Pd4CuZn5", "space_group": "P4/mmm", "property": "electric field gradients and quadrupole couplings", "method": {"name": "r²SCAN", "program": "our DFT code", "known_error": "In our tests on 74 crystals, 83 quadrupole couplings of various elements lay typically 10% from the measured ones, and within 25% four times in five, though small ones can be far off."}, "notes": ["The gradients are for atoms at rest. Vzz is the tensor's principal value of largest size. A coupling is the size of eQVzz/h, for the isotope's tabulated quadrupole moment Q (Stone, IAEA, INDC(NDS)-0833, 2021). A site's number counts its element's sites in the structure's order."], "caution": "Some of these results are doubtful; see the notes after them.", "values": {"sites": {"Pd1": {"Vzz_1e21_V_per_m2": 3.61, "asymmetry": 0.0, "isotope": "105Pd", "quadrupole_coupling_size_MHz": 57.6, "highest_NQR_line_MHz": 17.3}, "Pd2": {"Vzz_1e21_V_per_m2": 3.59, "asymmetry": 0.0, "isotope": "105Pd", "quadrupole_coupling_size_MHz": 57.4, "highest_NQR_line_MHz": 17.2}, "Cu": {"Vzz_1e21_V_per_m2": 0.7, "asymmetry": 0.0, "Vzz_axis": "along c", "isotope": "63Cu", "quadrupole_coupling_size_MHz": 3.74, "highest_NQR_line_MHz": 1.87}, "Zn1": {"Vzz_1e21_V_per_m2": -1.71, "asymmetry": 0.0, "isotope": "67Zn", "quadrupole_coupling_size_MHz": 5.06, "highest_NQR_line_MHz": 1.52}, "Zn2": {"Vzz_1e21_V_per_m2": -0.93, "asymmetry": 0.0, "isotope": "67Zn", "quadrupole_coupling_size_MHz": 2.73, "highest_NQR_line_MHz": 0.82}, "Zn3": {"Vzz_1e21_V_per_m2": -1.49, "asymmetry": 0.0, "isotope": "67Zn", "quadrupole_coupling_size_MHz": 4.4, "highest_NQR_line_MHz": 1.32}}}, "structure": {"cell": {"a": 2.91, "c": 16.104}, "sites": [["Pd", "2g", 0, 0, 0.1935], ["Pd", "2g", 0, 0, 0.3974], ["Cu", "1a", 0, 0, 0], ["Zn", "1d", 0.5, 0.5, 0.5], ["Zn", "2h", 0.5, 0.5, 0.0913], ["Zn", "2h", 0.5, 0.5, 0.2949]], "relaxed_in": "r²SCAN", "starting_structure": "a calculated one from the Alexandria database"}, "ground_state": {"method": "r²SCAN", "program": "our DFT code", "energy_above_hull_meV_per_atom": 10, "magnetic_order": "none"}, "notes_on_the_results": {"notes": ["At Cu, a coarser mesh of k-points changes the gradient by 14%.", "By Löwdin's projections, Cu's d orbitals hold 9.83 electrons, and dxy + dx²−y² − (dxz + dyz)/2 − dz² is −0.01, with z along the axis of Vzz. These counts move charge from anions to cations, so they compare only between sites with like neighbours, and to about 0.03 electron. A positive imbalance makes Vzz more positive, but uneven p orbitals, which aren't counted, often outweigh it.", "The gradient at Pd1 and Pd2 is what is left of large parts that cancel. In our repeats of gradients over 0.3 × 10²¹ V/m² that passed our other checks, our DFT code's and VASP's sizes differed by over a quarter at 3 of 36 sites of Pd and 12 of 55 of Pt.", "At Pd1, Pd2, Zn1, Zn2 and Zn3, a coarser mesh of k-points may change the gradient by up to a quarter, or by 0.04 × 10²¹ V/m² where it is small."]}, "run_times": {"this_property": ["Our DFT code, r²SCAN single point with electric field gradients (10 atoms, 2,904 k-points): 23 s on 16 vCPUs (AMD EPYC).", "Our DFT code, r²SCAN single point with electric field gradients (10 atoms, 1,452 k-points): 44 s on 4 vCPUs (AMD EPYC).", "Our DFT code, r²SCAN single point (10 atoms, 676 k-points): 31 s on 4 vCPUs (AMD EPYC).", "Together these used 11 vCPU-minutes."]}}